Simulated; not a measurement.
{"material": "amorphous Ti₅₉Si₂₉Hf₁₂ oxide", "family": "amorphous high-κ oxides", "design": {"base": "Ti", "second": "Hf", "second_percent": 12, "third": "Si", "third_percent": 29, "fourth": null, "fourth_percent": 0, "nitrogen": 0}, "nominal_atomic_percent": {"Hf": 4.0, "O": 66.67, "Si": 9.67, "Ti": 19.67}, "method": "The learned potential PET-MAD-S 1.6 cooled 6 melts of about 101 atoms (starting temperature 3400 to 4300 K) at 75 to 94 K/ps, with its pressure corrected to DFT's, to 45% of their starting temperature, and then to 300 K in a few ps. r²SCAN+rVV10 then relaxed each glass's atoms and volume at 0 K. Springs kept the hot anions from pairing. So fast a quench leaves more disorder than a real glass has, and the composition may really crystallise or unmix. VASP then calculated the cells in r²SCAN+rVV10 at one k-point, without spin. A cell counts as relaxed if no force is over 0.15 eV/Å. A learned potential proposes how the ions follow a strain or a field, and directions in which it slides are pinned. That can leave one cell's modulus a fifth too high. The moduli are Voigt's averages, an upper bound. Neighbours are counted within 1.32 times the cation's usual distance to its three nearest anions, and their means are over the cations. The mean bond length averages each kind of bond's median. The formation energy is from the elements' crystals and molecules, whose runs had their own cutoff and k-meshes, with no correction. The electrons' responses are plain r²SCAN's. The spectrum is of independent electrons on a finer mesh, with the empty bands raised by HSE06's shift. Tauc's line is fitted where α is 30,000 to 200,000 per cm, and no gap is given where it ends well below the cells' lowest transitions. The index is at 633 nm, from ε∞ in a finite field, with that spectrum's dispersion.", "check_against_measurements": {"summary": "Against measurements on dense films and bulk glasses of oxides and oxynitrides, this method's mean error, and its root-mean-square error in a change, were: density 1% low and 5% (45 cases); Young's modulus 18% low and 21% (29 cases); index 1% high and 3% (34 cases); dielectric constant κ 3% low and 37% (76 cases); Tauc gap 13% low and 23% (31 cases, and 1 with no value). Over amorphous materials of all sorts, they were 1% high and 2% for 50 bond lengths, and 1% high and 13% for 53 coordination numbers. No formation energy or thermal conductivity was compared.", "properties": {"density": {"bar": "met", "least_change_taken_as_resolved": "12%"}, "Young's modulus": {"bar": "missed, with an error in a change of 21% (23% among films), against a bar of 11% and 64% for predicting no change", "least_change_taken_as_resolved": "26%"}, "refractive index": {"bar": "missed, with an error in a change of 4.1% among films, against a bar of 3.5% and 19% for predicting no change", "least_change_taken_as_resolved": "7%"}, "dielectric constant κ": {"bar": "missed, with an error in a change of 37% (45% among films), against a bar of 15% and 90% for predicting no change", "least_change_taken_as_resolved": "57%"}, "Tauc gap": {"bar": "missed, with an error in a change of 23%, against a bar of 9% and 39% for predicting no change", "least_change_taken_as_resolved": "26%"}, "mean bond length": {"bar": "missed, with an error in a change of 2.7% among films, against a bar of 2% and 22% for predicting no change", "least_change_taken_as_resolved": "4%"}, "mean coordination number": {"bar": "missed, with an error in a change of 13% (15% among films), against a bar of 10% and 69% for predicting no change", "least_change_taken_as_resolved": "17%"}}}, "density_g_per_cm3": {"mean": 4.033, "standard_error": 0.031, "cells": 6}, "youngs_modulus_gpa": {"mean": 97.209, "standard_error": 4.84, "cells": 6}, "refractive_index": {"mean": 2.059, "standard_error": 0.014, "cells": 4}, "static_dielectric_constant": {"mean": 15.816, "standard_error": 0.291, "cells": 4}, "tauc_gap_ev": {"mean": 4.316, "standard_error": 0.02, "cells": 4}, "mean_coordination": {"mean": 5.064, "standard_error": 0.035, "cells": 6}, "mean_bond_length_angstrom": {"mean": 1.878, "standard_error": 0.006, "cells": 6}, "formation_energy_ev_per_atom": {"mean": -3.224, "standard_error": 0.002, "cells": 6}, "reuss_lower_bound_on_youngs_modulus_gpa": 87.659, "neighbours": {"Hf": {"O": {"number": 6.292, "median_distance_angstrom": 2.115}}, "O": {"Hf": {"number": 0.374, "median_distance_angstrom": 2.115}, "Si": {"number": 0.587, "median_distance_angstrom": 1.625}, "Ti": {"number": 1.572, "median_distance_angstrom": 1.916}}, "Si": {"O": {"number": 4.017, "median_distance_angstrom": 1.625}}, "Ti": {"O": {"number": 5.336, "median_distance_angstrom": 1.916}}}, "spectrum": {"note": "Near and below the gap it includes the defect states that so fast a quench leaves.", "photon_energy_ev": [3.3, 3.8, 4.3, 4.8, 5.3, 5.8, 6.3, 6.8, 7.3], "epsilon_2": [0.0, 0.0, 0.053, 0.761, 2.746, 4.217, 4.426, 4.087, 3.867]}, "notes_on_the_results": {"remarks": ["HSE06's highest filled and lowest empty levels at Γ, which may be a defect's, lie 4.30, 4.20, 4.22, 4.31 eV apart in the cells. It puts the six levels on each side of the gap 1.23 eV further apart, on average, than r²SCAN does.", "Tauc's line is fitted to the cells' mean r²SCAN spectrum of independent electrons, raised by that much, where α is 30,000 to 200,000 cm⁻¹. α first reaches 10,000 cm⁻¹ at 4.45 eV and 100,000 cm⁻¹ at 4.90 eV.", "The cells' own indices are 2.024, 2.082, 2.079, 2.049, and those cells' mean density is 4.030 g/cm³."]}, "run_times": ["melt and quench on the learned potential PET-MAD-S 1.6 (with VASP's single points, to correct its pressure), 6 runs (99 to 102 atoms): 7,094 to 8,251 s each on 4 vCPUs (AMD EPYC).", "r²SCAN+rVV10 relaxation in VASP, 6 runs (99 to 102 atoms): 522 to 8,890 s each on 16 vCPUs (AMD EPYC, Intel Xeon).", "r²SCAN response to a field in VASP, 4 runs (99 to 102 atoms): 1,360 to 2,743 s each on 16 vCPUs (AMD EPYC, Intel Xeon).", "r²SCAN response to a field in VASP (again, by damped steps, as the Born charges had missed their sum rule) (102 atoms): 3,021 s on 16 vCPUs (AMD EPYC).", "r²SCAN+rVV10 force constants in VASP, 4 runs (99 to 102 atoms): 873 to 1,885 s each on 16 vCPUs (AMD EPYC, Intel Xeon).", "r²SCAN+rVV10 elastic constants in VASP, 6 runs (99 to 102 atoms): 1,281 to 2,175 s each on 16 vCPUs (AMD EPYC, Intel Xeon).", "HSE06 levels in VASP, 4 runs (99 to 102 atoms): 233 to 257 s each on 16 vCPUs (AMD EPYC, Intel Xeon).", "r²SCAN optical spectrum in VASP, 4 runs (99 to 102 atoms): 793 to 931 s each on 16 vCPUs (AMD EPYC)."]}